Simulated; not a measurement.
{"formula": "Be4Si2O7(OH)2", "space_group": "Cmc2_1", "property": "relaxed structure and formation energy", "method": {"name": "r²SCAN", "program": "dft", "known_error": "On oxides and halides in our tests, it missed measured formation enthalpies by 0.07 eV per atom and volumes by 1% on average. Its competing phases and elements may have used any of our builds. Put on one zero, their energies agreed within 0.13 meV per atom in nine of ten, but about one magnetic run in fifty ended in another state."}, "notes": ["A learned potential took the relaxation's first steps, and DFT finished it. No distortion of lower symmetry was looked for, except any that an order of spins or orbitals brings, so the crystal may be unstable against one.", "The hull is built from a list of measured and predicted phases of these elements, in the same method. Most of those were relaxed by a learned potential and then loosely by DFT, which in a few left the potential's cell as it was.", "A label such as Be1 counts that element's sites, in the structure's order.", "Our list of phases has no other structure of this formula, so none was compared.", "The gap in r²SCAN is typically 20 to 30% too narrow, by our tests."], "structure": {"cell": {"a": 8.703, "b": 15.224, "c": 4.564}, "sites": [["Be", "8b", 0.1723, 0.0528, 0], ["Be", "8b", 0.1737, 0.2797, 0.4949], ["H", "4a", 0, 0.1336, 0.7932], ["H", "4a", 0, 0.1997, 0.2804], ["Si", "8b", 0.1749, 0.3859, 0.9966], ["O", "4a", 0, 0.089, 0.9438], ["O", "4a", 0, 0.2439, 0.433], ["O", "4a", 0, 0.4159, 0.9345], ["O", "8b", 0.2065, 0.2905, 0.8448], ["O", "8b", 0.2085, 0.0429, 0.3499], ["O", "8b", 0.2098, 0.3757, 0.345]], "relaxed_in": "r²SCAN", "before_relaxation": {"source": "a measured one from the Crystallography Open Database", "space_group": "Cmc2_1", "cell": {"a": 8.713, "b": 15.268, "c": 4.568}, "sites": [["Be", "8b", 0.1726, 0.0525, 0], ["Be", "8b", 0.1736, 0.2798, 0.4947], ["H", "4a", 0, 0.1325, 0.7968], ["H", "4a", 0, 0.2006, 0.2641], ["Si", "8b", 0.1749, 0.3859, 0.9978], ["O", "4a", 0, 0.0876, 0.9416], ["O", "4a", 0, 0.2447, 0.4315], ["O", "4a", 0, 0.4153, 0.9354], ["O", "8b", 0.2062, 0.2909, 0.845], ["O", "8b", 0.2095, 0.043, 0.3503], ["O", "8b", 0.2101, 0.3757, 0.3438]]}}, "values": {"formation_energy_eV_per_atom": -2.672, "energy_above_hull_meV_per_atom": 0, "cohesive_energy_eV_per_atom": 5.89, "band_gap_eV": 6.62, "gap_is_direct": false, "least_direct_gap_eV": 6.8, "density_g_per_cm3": 2.62, "volume_Å3_per_atom": 8.89, "magnetic_order": "none", "dimensions_of_bonding": 3, "is_polar": true, "nearest_neighbours_Å": {"H–O": 0.97, "Si–O": 1.61, "Be–O": 1.62}, "neighbours": {"Be1 and Be2": "4 O at 1.62 to 1.65 Å [BeO₄ tetrahedron, angles 106 to 114°]", "H1 and H2": "1 O at 0.97 Å, facing 1 O at 2.28 to 2.35 Å (O–H···O 176 to 179°)", "Si": "4 O (1 at 1.61 and 3 at 1.63 Å) [SiO₄ tetrahedron]", "O1 and O2": "1 H at 0.97 Å and 2 Be at 1.62 to 1.63 Å (Be–O–Be 136°)", "O3": "2 Si at 1.61 Å (141° apart)", "O4, O5 and O6": "2 Be at 1.63 to 1.65 Å and 1 Si at 1.63 Å"}, "shortest_distances_of_other_pairs_Å": {"Be–Si": 2.79, "Be–Be": 2.79, "Si–Si": 3.05}, "lowest_mixture_of_other_formulas": [{"formula": "Be2SiO4", "space_group": "R-3", "share_of_atoms": 0.824, "formation_energy_eV_per_atom": -3.012, "structure_is_from": "the Materials Project"}, {"formula": "H2O", "space_group": "Cmc2_1", "share_of_atoms": 0.176, "formation_energy_eV_per_atom": -1.045, "structure_is_from": "the Materials Project"}], "energy_above_that_mixture_meV_per_atom": -8}, "measured": ["Measured at an unlisted temperature: a = 8.713 Å, b = 15.268 Å and c = 4.568 Å (Downs and Ross, American Mineralogist 72, 979, 1987; COD 9001104). The relaxed volume is 0.5% smaller. In the measured cell, the relaxed fractional coordinates put every atom within 0.08 Å of its measured place.", "The measured standard entropy is 10.12 J/(K·mol of atoms), at 298.15 K, by adiabatic calorimetry (Hemingway et al., American Mineralogist, 1986).", "Measured: density 2.61 g/cm³ (bertrandite).", "Measured: density 2.6 g/cm³ (bertrandite, from specific gravity).", "Measured: density 2.61 g/cm³ (bertrandite, calculated from X-ray cell).", "Measured: volume 8.94 Å³/atom (diffraction)."], "notes_on_the_results": {"notes": ["Through its 4 O, each Be shares corners with 4 Be (Be–O–Be 117 to 136°) and 3 Si. Through its 4 O, Si shares corners with 6 Be and 1 Si (Si–O–Si 141°).", "The formation energy is relative to hcp Be, H₂ molecules, diamond Si and O₂ molecules.", "The relaxed crystal is itself among the listed phases, one from the Materials Project, and the Materials Project or the COD lists a sample in its space group.", "No moments survive from a start with parallel spins.", "The band gap is indirect, from a point near k = (0.5, 0.03, 0.4) to Γ. The least direct gap lies at Γ. Here k is in the reciprocal axes of the conventional cell."]}, "run_times": {"relaxation_and_ground_state": ["The learned potential PET-MAD, first guess at the structure, which DFT may not use (34 atoms): 13 s on 4 vCPUs (AMD EPYC).", "r²SCAN single point (34 atoms, 32 k-points, spin-polarised): 18 s on 4 vCPUs (AMD EPYC).", "r²SCAN single point (34 atoms, 120 k-points): 11 s on 16 vCPUs (AMD EPYC).", "r²SCAN relaxation (34 atoms, 32 k-points, 4 steps): 10 s on 16 vCPUs (AMD EPYC).", "r²SCAN single point with band energies, 3 runs (34 atoms, 32 k-points): from 8 s (bands at 15 k-points) to 13 s (bands at 58 k-points) on 16 vCPUs (AMD EPYC), summing to 31 s.", "Together these used 16 vCPU-minutes."]}}